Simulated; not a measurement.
{"formula": "Y2AgZn4Ga3", "space_group": "P-4m2", "property": "orbital make-up of the electronic states", "method": {"name": "r²SCAN, with Löwdin's projections of the states", "program": "our DFT code", "known_error": "In our tests on 61 crystals, our DFT code and VASP agreed within 0.05 eV on a centre and 1 point on a share nine times in ten, but another choice of orbitals often changes a share by 10 to 60% of itself, and typically moves a centre by 0.1 eV, or by 0.3 for an early metal's d and 0.7 for a metal's p."}, "notes": ["Our DFT code projects the states on free atoms' orbitals, made orthogonal by Löwdin's method, and our own script averages over energy, so counts and shares are approximate.", "A shell's centre is the mean energy of the middle 80% of its filled states, over all its element's atoms, and its marks are the means around their 10% and 90% points. Its count includes its share of the bonds, so a formally empty shell has one too.", "In our tests against measurement (in arXiv:1505.05245 and arXiv:2007.11150), r²SCAN put the d states of Zn and Cd 1.6 to 3.2 eV too high.", "Energies are from the Fermi level, and states are counted down to −12 eV, or −17 for Y 4d, Zn 3d, Ga 4s and Ga 4p. A shell may have gaps between its marks, so its centre is a mean and needn't be a level. Weight in a distant band can pull a mark far out, and the centre too.", "Densities of states are of both spins, and are converged to about 5%, except beside narrow peaks and in dips. Those at the Fermi level are averaged over about 0.1 eV, so beside a steep edge they take in its tail.", "The rest of the states lies in shells that aren't named, such as most elements' outer s, or in no orbital, as between the atoms. Most metals' empty p shells aren't projected on, so their neighbours' counts and shares take in part of that weight.", "The d shell of Y is wide enough to take in part of the neighbours' states, so its weight in the filled states and at the Fermi level can be too high."], "values": {"filled_shells": {"Y 4d": {"electrons_per_atom": 2.3, "centre_eV": -2.14, "lower_mark_eV": -6.8, "upper_mark_eV": -0.3}, "Ag 4d": {"electrons_per_atom": 9.8, "centre_eV": -5.2, "lower_mark_eV": -6.5, "upper_mark_eV": -4.1}, "Zn 3d": {"electrons_per_atom": 9.9, "centre_eV": -7.6, "lower_mark_eV": -8.0, "upper_mark_eV": -7.2}, "Ga 4s": {"electrons_per_atom": 1.4, "centre_eV": -6.79, "lower_mark_eV": -9.2, "upper_mark_eV": -2.4}, "Ga 4p": {"electrons_per_atom": 3.1, "centre_eV": -2.78, "lower_mark_eV": -6.8, "upper_mark_eV": -0.6}}, "states_at_the_fermi_level_per_eV_per_atom": 0.3, "mean_states_per_eV_per_atom_in_ranges_from_the_fermi_level": {"−1.5 to 0 eV": 0.43, "−0.3 to 0 eV": 0.37, "0 to 0.3 eV": 0.31, "0 to 1.5 eV": 0.25}, "shares_at_the_fermi_level_percent": {"Y 4d": 44, "Ga 4p": 32, "Ga 4s": 2, "Ag 4d": 2, "Zn 3d": 2, "the rest": 19}, "states_at_the_fermi_level_per_eV_per_atom_of_its_element": {"Y 4d": 0.66, "Ag 4d": 0.057, "Zn 3d": 0.011, "Ga 4s": 0.022, "Ga 4p": 0.32}}, "structure": {"cell": {"a": 4.145, "c": 10.632}, "sites": [["Y", "2g", 0, 0.5, 0.2557], ["Ag", "1a", 0, 0, 0], ["Zn", "1c", 0.5, 0.5, 0.5], ["Zn", "1d", 0, 0, 0.5], ["Zn", "2g", 0, 0.5, 0.8599], ["Ga", "1b", 0.5, 0.5, 0], ["Ga", "2g", 0, 0.5, 0.6359]], "relaxed_in": "r²SCAN", "starting_structure": "a calculated one from the Alexandria database"}, "ground_state": {"method": "r²SCAN", "program": "our DFT code", "energy_above_hull_meV_per_atom": 33, "magnetic_order": "none"}, "notes_on_the_results": {"notes": ["Within 1.5 eV of the Fermi level the density of states, per eV and atom and averaged over about 0.1 eV, is highest (0.52) at −0.70 eV. It stays above half of that from −2.88 to +0.58 eV, which reaches beyond those 1.5 eV. Within 1.5 eV of the Fermi level it is lowest (0.18) at the upper end of that range."]}, "run_times": {"this_property": ["Our DFT code, r²SCAN single point with density of states (10 atoms, 324 k-points, 1,792-point k-mesh for the density of states): 31 s on 16 vCPUs (AMD EPYC)."]}}